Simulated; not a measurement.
{"step": "C2H6* → 2 CH3*", "face": "Al₃Sc(111)", "about": "Part of a network of reactions for the thermal atomic layer deposition of Al3Sc on itself. The slab was cut from the crystal at rev-vdW-DF2's lattice (a = 4.094 Å), and is 7.3 Å thick, with its lowest 50% of atoms held and Al and Sc outermost. In rev-vdW-DF2 it had the lowest surface energy of 9 endings of 5 low-index faces that aren't polar, each in its smallest cell, at chemical potentials midway between those of the film's equilibria with its two neighbouring solids. In rev-vdW-DF2's tests of this slab with Cl, CO and an adatom, a finer k-mesh than the energies' moved an energy of adsorption by up to 0.03 eV (2.3%), a wider cell (where the site was the same) by 0.04 eV (2.8%), and more held layers by 0.11 eV (7.6%), where the percentages are of those energies' mean size.", "method": "Plane-wave PAW DFT in our DFT code. rev-vdW-DF2 made the structures and vibrations, from starts that learned potentials proposed, and r²SCAN+rVV10, optB88-vdW and RPBE are single points on those structures. optB88-vdW is close kin to rev-vdW-DF2, so their agreement shows little, and RPBE has no dispersion, so it binds large fragments too weakly. A star marks what is adsorbed. Each fragment is alone in its cell on a clean face, where a film that grows is crowded and rough. Energies are electronic, with no zero-point energy unless they say so. The slab is Al48Sc16, with its lowest 32 atoms held, in a cell of 1.16 nm² by 25 Å, with a dipole correction. Its k-mesh is 2×2 shifted for structures and 3×3 shifted for energies, which are extrapolated from a Gaussian smearing of 0.2 eV. Each energy had a search for lower electronic states. rev-vdW-DF2's also tested for a magnet, and the other methods have spin only where it found one. Wavenumbers are with the slab held still, so by the reduced mass the stretch of a bond to one of its atoms is too low, by up to about half where that atom is much the lighter. Reactants and products are each at their lowest found, and apart, from runs that aren't among those timed here. Free molecules and solids were relaxed in rev-vdW-DF2 too, in cells and meshes of their own, and each method has one cutoff for them and the slab. Atoms count as bonded within 1.22 times the sum of their covalent radii plus 0.1 Å, and hollows of different stacking aren't told apart.", "search": "The learned potential PET-MAD began 18 scans and 40 guesses with the bonds half made, and refined the lowest, which it also tried at 24 other places. Another learned potential climbed from 32 copies of the lowest tops. DFT tried 4 of the lowest paths, and a lower one may exist. Moves between sites and conformers are taken to be faster than the step. One calculator jumped between all these structures, which is the likely cause of any warning on its trajectory's energy.", "known_errors": ["Against 15 barriers of small molecules on Ru, Rh, Ir and NiAl, derived from measurements (three are those of functionals that match molecular beams, one of them RPBE), the mean absolute error was 0.41 eV (46% of the mean size) in rev-vdW-DF2, 0.50 (55%) in r²SCAN+rVV10, 0.35 (39%) in optB88-vdW and 0.16 (18%) in RPBE. On average rev-vdW-DF2 put the 7 from the gas 0.56 eV (77%) too low, the 5 splittings on the surface 0.29 eV (31%) too low and the 3 recombinations 0.28 eV (22%) too high. In rev-vdW-DF2, 29 differences between them of over 0.2 eV (0.87 on average) were 58% off, and 86% had the right sign. So rev-vdW-DF2 missed our pass mark (0.2 eV and 25%, with differences under 50% off and 85% right in sign). RPBE met it. Trends between faces are barely tested. No measured case had a halogen, a precursor or a large ligand, or was on Mo or a silicide.", "A random 162 steps were searched again on PET-MAD alone, about three times as hard and from another seed. In rev-vdW-DF2 its top was over 0.1 eV lower (about 14% of a typical barrier) in 24, and that much higher in 11. Only 10 of the lower ones were converged saddles that lead to the products, and those were at most 0.5 eV lower.", "As a test of the program alone, VASP made r²SCAN+rVV10 single points on the same structures for 1099 steps of smaller fragments without spin. Its barriers differed from our DFT code's by a mean 0.004 eV (0.6% of their mean size), and by at most 0.03."], "outcome": "The top is a saddle that was converged on DFT's forces, with a negative curvature along its mode. DFT relaxations from its two sides gave the structures before and after it. Those could stop at 0.05 eV/Å, so either may be a shelf and no true minimum.", "top_above_the_reactants_eV": {"rev-vdW-DF2": 2.62, "r²SCAN+rVV10": 2.59, "optB88-vdW": 2.6, "RPBE": 2.65, "range": "0.06 eV, 2% of their mean size (0.03 eV without RPBE)"}, "top_above_the_free_molecule_eV": {"rev-vdW-DF2": 2.32, "r²SCAN+rVV10": 2.28, "optB88-vdW": 2.26, "RPBE": 2.76, "range": "0.50 eV, 21% of their mean size (0.06 eV without RPBE)", "signs": "agree"}, "reaction_energy_eV": {"rev-vdW-DF2": 0.16, "r²SCAN+rVV10": 0.06, "optB88-vdW": 0.15, "RPBE": 0.49, "range": "0.43 eV, 200% of their mean size (0.10 eV without RPBE)", "signs": "agree"}, "rates": {"about": "By transition-state theory, at kT/h over the highest in free energy of the top and the two sides, with no tunnelling, diffusion or count of equivalent paths. Where two fragments meet, a constant is per site, and is to be multiplied by both coverages. The adsorbate's atoms vibrate harmonically on a rigid slab, with imaginary modes and those under 50 cm⁻¹ raised to that, which understates the entropy of what is loosely bound.", "°C": [200, 300, 400], "forward": {"rev-vdW-DF2_zero_point_change_to_the_top_eV": -0.17, "rev-vdW-DF2_prefactor_over_the_top_at_300_°C_per_s": "6.7e+12", "log10_rate_constant_per_s": {"rev-vdW-DF2": [-13.4, -8.7, -5.4], "r²SCAN+rVV10": [-13.1, -8.5, -5.2], "optB88-vdW": [-13.2, -8.5, -5.2], "RPBE": [-13.7, -9.0, -5.6], "range": [0.6, 0.5, 0.4], "range_without_RPBE": [0.3, 0.2, 0.2]}}, "backward": {"rev-vdW-DF2_zero_point_change_to_the_top_eV": -0.04, "rev-vdW-DF2_prefactor_over_the_top_at_300_°C_per_s": "1.5e+14", "log10_rate_constant_per_s": {"rev-vdW-DF2": [-11.7, -7.1, -3.9], "r²SCAN+rVV10": [-12.4, -7.7, -4.4], "optB88-vdW": [-11.6, -7.0, -3.8], "RPBE": [-8.5, -4.5, -1.6], "range": [3.9, 3.2, 2.8], "range_without_RPBE": [0.8, 0.7, 0.6]}}, "from_the_gas": {"about": "Of an ideal gas that is trapped at every collision, and then either leaves or takes this step, on 15 sites a nm².", "collisions_per_site_and_s_at_10_Pa": [15000.0, 13000.0, 12000.0], "log10_chance_per_collision": {"rev-vdW-DF2": [-25.0, -20.7, -17.6], "r²SCAN+rVV10": [-24.5, -20.3, -17.3], "optB88-vdW": [-24.4, -20.2, -17.2], "RPBE": [-29.7, -24.6, -20.9], "range": [5.3, 4.4, 3.7], "range_without_RPBE": [0.6, 0.5, 0.4]}}}, "in_rev-vdW-DF2": {"apart": {"C2H6*": "no bond to the slab", "CH3*": "C to 1 Al and 1 Sc; H to 1 Sc"}, "along_the_path": {"before": {"eV_against_the_top_on_the_structures_mesh": -2.61, "parting_C1–C5_Å": 1.52, "bonded": "no bond to the slab"}, "top": {"eV_against_the_top_on_the_structures_mesh": 0.0, "parting_C1–C5_Å": 2.34, "bonded": "C to 1 Al and 1 Sc; H to 1 Sc"}, "after": {"eV_against_the_top_on_the_structures_mesh": -2.27, "parting_C1–C5_Å": 3.32, "bonded": "C to 1 Al and 1 Sc (×2)"}}, "at_the_top": {"bonds_to_the_slab_Å": {"C5–Al(s)": [2.32], "C5–Sc(s)": [2.69], "H8–Sc(s)": [2.24]}, "own_bonds_Å": {"C1–H2": 1.09, "C1–H3": 1.09, "C1–H4": 1.09, "C5–H6": 1.09, "C5–H7": 1.09, "C5–H8": 1.11}, "bader_charge_e": -0.45, "bader_charges_e": {"C1": -0.08, "H2": 0.04, "H3": 0.04, "H4": 0.04, "C5": -0.53, "H6": 0.05, "H7": 0.05, "H8": -0.03}, "work_function_eV": {"clean": 4.43, "with_it": 4.11}, "d_band_centre_of_the_bonded_atoms_when_clean_eV": 1.95, "moment_of_the_cell_μB": 0.58, "largest_move_of_a_slab_atom_Å": 0.18, "wavenumbers_cm-1": "652i 49 63 90 155 168 195 206 538 540 781 796 850 959 1266 1358 1375 1377 2853 3013 3030 3110 3174 3177", "structure_Å": "C1 0.00 0.00 4.24; H2 -0.60 0.80 4.68; H3 1.08 0.05 4.39; H4 -0.45 -0.99 4.17; C5 -0.09 0.62 1.99; H6 0.43 1.49 2.40; H7 -1.15 0.52 2.26; H8 0.49 -0.32 2.03; Sc(s) 0.85 -0.71 -0.15; Al(s) -0.54 1.78 0.03"}}, "notes": ["In RPBE the reactant lies above the free molecule at this structure, so that method's rates here mean little.", "No barrier was sought between the gas and its adsorbed state."], "run_times": ["a search for a fragment's poses with the learned potential PET-MAD (72 atoms): 192 s on 16 vCPUs (AMD EPYC).", "a search for a step's saddles with the learned potential PET-MAD (72 atoms): 997 s on 16 vCPUs (AMD EPYC).", "rev-vdW-DF2 search for a saddle and its ends in our DFT code, with the learned potential PET-MAD choosing the steps, 3 runs (72 atoms): 485 to 1,233 s each on 16 vCPUs (AMD EPYC).", "rev-vdW-DF2 relaxation of a slab in our DFT code (64 atoms): 17 s on 16 vCPUs (AMD EPYC).", "rev-vdW-DF2 single point on a slab in our DFT code, with a search for lower electronic states, 4 runs (64 to 72 atoms): 14 to 319 s each on 16 vCPUs (AMD EPYC).", "r²SCAN+rVV10 single point on a slab in our DFT code, with a search for lower electronic states, 3 runs (64 to 72 atoms): 59 to 211 s each on 16 vCPUs (AMD EPYC).", "optB88-vdW single point on a slab in our DFT code, with a search for lower electronic states, 3 runs (64 to 72 atoms): 23 to 190 s each on 16 vCPUs (AMD EPYC, Intel Xeon).", "RPBE single point on a slab in our DFT code, with a search for lower electronic states, 3 runs (64 to 72 atoms): 12 to 130 s each on 16 vCPUs (AMD EPYC).", "searches for saddles and their ends with a learned potential, and not DFT (72 atoms): 30 s on one shared H100.", "rev-vdW-DF2 force constants of an adsorbate by finite differences in our DFT code, 4 runs (72 atoms): 207 to 454 s each on 16 vCPUs (AMD EPYC, Intel Xeon)."]}